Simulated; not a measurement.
{"formula": "Rb4Y3SbS8", "space_group": "R-3m", "property": "spin–orbit splittings at the band edges", "method": {"name": "r²SCAN with spin–orbit coupling", "program": "dft", "known_error": "In our tests on 11 semiconductors with no atom heavier than tellurium, r²SCAN's split-off energies were typically 5% under the measured ones (in Carrier and Wei, arXiv:cond-mat/0403409), while its gaps are usually too narrow, and its spin splittings have had only one test against measurement (Sakano et al., arXiv:1205.3005)."}, "notes": ["The bands, and so the gap, were made self-consistent with spin–orbit coupling, with no atom moved.", "The crystal has an inversion, which with time reversal keeps every level twofold, so no band's spins are split.", "Coordinates of k are in the reciprocal axes of the conventional cell.", "The remaining notes are on the crystal's structure and ground state.", "The gap in r²SCAN+rVV10 is typically 20 to 30% too narrow, by our tests."], "values": {"r²SCAN_gap_without_the_coupling_eV": 2.2, "r²SCAN_gap_with_the_coupling_eV": 2.19, "valence_top_at": "near k = (0.34, 0.28, 0.28)", "conduction_bottom_at": "Γ", "valence_spin_splitting_meV": 0, "valence_spin_splitting_coefficient_α_eV_Å": 0, "conduction_spin_splitting_meV": 0, "conduction_spin_splitting_coefficient_α_eV_Å": 0}, "structure": {"cell": {"a": 8.11, "c": 22.768}, "sites": [["Rb", "3a", 0, 0, 0], ["Rb", "9e", 0.5, 0, 0], ["Y", "9d", 0.5, 0, 0.5], ["Sb", "3b", 0, 0, 0.5], ["S", "6c", 0, 0, 0.2314], ["S", "18h", 0.1659, 0.8341, 0.1019]], "relaxed_in": "r²SCAN+rVV10", "starting_structure": "a calculated one from the Alexandria database"}, "ground_state": {"method": "r²SCAN+rVV10", "program": "dft", "energy_above_hull_meV_per_atom": 17, "magnetic_order": "none"}, "notes_on_the_results": {"notes": ["Without the coupling, the conduction edge at Γ has three levels within 176 meV. With it, the second pair of levels there lies 2.3 meV higher than the first, and the third 177 meV higher. The closest fit to one threefold level has a split-off energy of 3.5 meV. That doesn't count as a value, since unrelated levels can fit so small an energy by chance.", "Without the coupling, the valence edge isn't a threefold level that lies clear of the other bands, so it gets no split-off energy."]}, "run_times": {"this_property": ["r²SCAN single point, 2 runs (16 atoms): 11 s (25 k-points) and 25 s (108 k-points) on 4 vCPUs (Intel Xeon).", "r²SCAN single point with band energies, 2 runs (16 atoms, 25 k-points): 9 s (bands at 41 k-points) and 10 s (bands at 36 k-points) on 16 vCPUs (Intel Xeon).", "r²SCAN single point with band energies (16 atoms, 25 k-points, bands at 26 k-points): 27 s on 4 vCPUs (Intel Xeon).", "r²SCAN+SOC single point with band energies (16 atoms, 25 k-points, with a search for the band edges over many further k-points): 19 s on 16 vCPUs (Intel Xeon).", "Together these used 14 vCPU-minutes."]}}